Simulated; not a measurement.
{"formula": "SmSbTe", "space_group": "P4/nmm", "property": "surface energy and work function", "of": {"face": "(1 0 1)", "termination": "Te, with Sb at 0.48 Å beneath it as cut"}, "method": {"name": "r²SCAN+rVV10 on a slab", "program": "our DFT code", "known_error": "In our r²SCAN tests, work functions were 0.2 eV too low on average and up to 0.7 (37 faces of 16 crystals), and five elements' mean surface energies within 21% of measurement; compounds' are untested."}, "notes": ["The surface stress is rough: in our test on one face of a metal, it went from 0.8 to 1.9 N/m with the mesh and the thickness.", "The cut breaks 9.0 Sm–Te (3.18 Å), 4.5 Sb–Sb (3.03 Å) and 4.5 Sm–Sb (3.37 Å) bonds per nm², for the two new faces together.", "The slab is bare and stoichiometric. A learned potential (PET-OMat) chose its cut and starting positions, from which r²SCAN+rVV10 relaxed it. A reconstruction may have been missed, and no other thickness was tried.", "The values leave out spin–orbit coupling.", "The remaining notes are on the crystal's structure and ground state.", "Sm is calculated as trivalent, with its 4f electrons held in the core, so their moment and levels are left out. Its PAW file is pslibrary's, regenerated with an added f projector that was set by agreement with VASP.", "Sm's empty 4f level may really lie below the conduction band, and narrow the gap.", "The ground state's values with spin–orbit coupling are our DFT code's without it, plus the changes that VASP finds in r²SCAN, since our DFT code can't add it with our PAW files that hold 4f electrons in the core."], "caution": "Some of these results are doubtful; see the notes after them.", "values": {"surface_energy_J_per_m2": 0.84, "work_function_eV": null, "tensile_surface_stress_averaged_over_directions_N_per_m": 1.4, "outer_atoms_move_out_from_slab_middle_A": {"Te": 0.09}}, "structure": {"origin_choice": 2, "cell": {"a": 4.285, "c": 9.423}, "sites": [["Sm", "2c", 0.25, 0.25, 0.2758], ["Sb", "2a", 0.75, 0.25, 0], ["Te", "2c", 0.25, 0.25, 0.6234]], "relaxed_in": "r²SCAN+rVV10", "starting_structure": "a calculated one from the Materials Project", "slab": {"atoms": 24, "thickness_A": 15.6, "surface_cell": {"a": 4.29, "b": 10.35, "gamma": 90.0}}}, "ground_state": {"method": "r²SCAN+rVV10", "program": "our DFT code", "energy_above_hull_meV_per_atom": 0, "magnetic_order_without_4f_moments": "none"}, "notes_on_the_results": {"notes": ["The crystal has next to no gap, but the slab has one of 0.24 eV, and its Fermi level is taken at the middle of that. So its levels are unreliable, and aren't given as values."]}, "run_times": {"this_property": ["The learned potential PET-OMat, first guess at the structure, which DFT may not use (6 atoms): 11 s on 4 vCPUs (AMD EPYC).", "The learned potential PET-OMat, screening and relaxations of candidate slabs, 3 runs (at most 128 atoms): from 35 s (1 face) to 1.8 min (12 faces) on 16 vCPUs, summing to 3.0 min.", "Our DFT code, r²SCAN+rVV10 relaxation in a fixed cell, 4 runs (cell with vacuum): from 14 s (12 atoms, 81 k-points, 4 steps) to 2.4 min (48 atoms, 20 k-points, 6 steps) on 16 vCPUs (AMD EPYC), summing to 4.5 min.", "Our DFT code, r²SCAN+rVV10 single point, 6 runs: from 12 s (12 atoms, 169 k-points, cell with vacuum) to 2.6 min (48 atoms, 42 k-points, cell with vacuum) on 16 vCPUs (AMD EPYC), summing to 4.9 min.", "Our DFT code, r²SCAN+rVV10 single point, 2 runs (6 atoms): 17 s (1,183 k-points) and 30 s (1,248 k-points) on 4 vCPUs (AMD EPYC).", "Our DFT code, r²SCAN+rVV10 single point with band energies, 2 runs (24 atoms, 78 k-points, bands at 21 k-points, cell with vacuum): 50 to 63 s each on 16 vCPUs (AMD EPYC).", "Together these used 3.9 vCPU-hours.", "These runs were for 4 cuts of its faces together."]}}